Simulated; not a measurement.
{"formula": "BaCu2SnSeS3", "space_group": "P1", "property": "refractive index and optical absorption", "method": {"name": "r²SCAN+rVV10 by independent particles, moved to HSE06's gap, without excitons, local fields, phonons or spin–orbit coupling", "program": "dft", "known_error": "In our tests on 54 crystals with direct gaps over 1.2 eV, it missed the refractive index measured below the gap by 3% on average, while Abbe numbers were about a quarter too high, and absorption near the edge was often only half the measured."}, "notes": ["The onsets share the error of HSE06's gap. In our tests on 80 compounds of Cu or Ag, HSE06 missed the measured gap by 0.35 eV on average, and was usually too narrow.", "The remaining notes are on the crystal's structure and ground state.", "r²SCAN+rVV10 puts Cu's and Ag's filled d levels too high, so such a compound's gap is typically 0.6 to 1.1 eV too narrow, and can close."], "caution": "Some of these results are doubtful; see the notes after them.", "values": {"refractive_index_at_long_wavelengths": 2.55, "electronic_permittivity": 6.52, "refractive_index_at_589_nm": 2.95, "refractive_index_at_589_nm_by_polarisation": {"at 31° from b": 2.54, "at 25° from a": 3.05, "at 11° from c": 3.21}, "birefringence_at_long_wavelengths": 0.365, "birefringence_at_589_nm": 0.675, "abbe_number": null, "onset_of_direct_absorption_at_1_per_μm_eV": 2.02, "onset_above_band_gap_eV": 0.05, "onset_of_direct_absorption_at_10_per_μm_eV": 2.59, "direct_absorption_at_589_nm_per_μm": 1.9, "efficiency_of_an_ideal_solar_cell_0.5_μm_thick_by_direct_absorption_percent": 21.6}, "structure": {"cell": {"a": 6.273, "b": 6.442, "c": 6.338, "alpha": 60.68, "beta": 60.45, "gamma": 79.04}, "sites": [["Ba", "1a", 0, 0, 0], ["Cu", "1a", 0.1981, 0.6132, 0.6552], ["Cu", "1a", 0.7738, 0.3732, 0.4918], ["Sn", "1a", 0.4936, 0.4932, 0.0094], ["Se", "1a", 0.4927, 0.8483, 0.5853], ["S", "1a", 0.1379, 0.4909, 0.4174], ["S", "1a", 0.5048, 0.1598, 0.9288], ["S", "1a", 0.8502, 0.4955, 0.0648]], "relaxed_in": "r²SCAN+rVV10", "starting_structure": "a calculated one from the Open Quantum Materials Database"}, "ground_state": {"method": "r²SCAN+rVV10", "program": "dft", "energy_above_hull_meV_per_atom": 34, "magnetic_order": "none"}, "notes_on_the_results": {"notes": ["Every transition is moved up by 0.85 eV, which makes the least direct gap 1.97 eV, as in HSE06. That is also its band gap.", "The transition across r²SCAN+rVV10's least direct gap, at Γ, is allowed: its Kane energy 2|p|²/m is 1.12 eV, as a mean over polarisations. Another strong transition lies only 0.13 eV higher, and isn't counted.", "Some polarisation reaches 1 per μm at 1.97 eV, and at 2.49 eV all of them do, a spread of 0.52 eV. The first polarisation lies at 9° from c and the last at 32° from b, 87° apart.", "Up to 9 eV, the mean ε₂, smoothed, has peaks of 5.3 at 3.2 eV, 6.9 at 5.4 eV and 7.9 at 6.7 eV.", "Light of 589 nm lies above the direct gap, so the index there is the real part of a complex one, which we haven't tested and which can change fast with the wavelength. The mean index rises by 0.3677 from 656 to 486 nm, for an Abbe number of 5.3, which doesn't count, since the crystal absorbs at or near those wavelengths.", "Sunlight (AM1.5G) offers 15.3 mA/cm² above the band gap of 1.97 eV, of which a film 500 nm thick on a mirror, with no reflection at its front, absorbs 14.1. With only the radiative loss of a perfect absorber with that gap, a film's efficiency would be 21.6%.", "The remaining notes are on the crystal's structure and ground state.", "The crystal's relaxation moved far from the starting structure."]}, "run_times": {"this_property": ["HSE06 single point with band energies (8 atoms, 5×5×5 k-mesh, bands at 7 k-points): 67 s on 16 vCPUs (AMD EPYC).", "r²SCAN+rVV10 single point with independent-particle optics, 2 runs (8 atoms, 120 k-points): 91 s (1 k-point for the optics, 18 empty bands) and 8.5 min (42 empty bands) on 4 vCPUs (AMD EPYC).", "Together these used 58 vCPU-minutes."]}}